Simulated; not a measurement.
{"formula": "Sr2CuO2Cl", "space_group": "R-3m", "property": "second-order optical susceptibility", "method": {"name": "the symmetry of the structure as r²SCAN relaxed it, within 0.03 Å", "program": "dft", "known_error": "It is exact for that structure, but the relaxation can lose a weak distortion, and can't find one that the starting structure's symmetry forbids."}, "notes": ["The remaining notes are on the crystal's structure and ground state.", "r²SCAN puts Cu's and Ag's filled d levels too high, so such a compound's gap is typically 0.8 to 1.5 eV too narrow, and can close."], "values": {"powder_d_pm_per_V": 0.0, "largest_d_with_pump_and_harmonic_polarised_alike_pm_per_V": 0.0}, "structure": {"cell": {"a": 4.012, "c": 27.456}, "sites": [["Sr", "6c", 0, 0, 0.2441], ["Cu", "3a", 0, 0, 0], ["O", "6c", 0, 0, 0.0653], ["Cl", "3b", 0, 0, 0.5]], "relaxed_in": "r²SCAN", "starting_structure": "a measured one from the Crystallography Open Database"}, "ground_state": {"method": "r²SCAN", "program": "dft", "energy_above_hull_meV_per_atom": 0, "magnetic_order": "none"}, "notes_on_the_results": {"notes": ["It is zero, since the crystal has an inversion centre.", "The remaining notes are on the crystal's structure and ground state.", "The crystal's relaxation began in space group P3_121 with 18 atoms in the primitive cell, and ended within 0.03 Å of the higher symmetry of space group R-3m."]}}